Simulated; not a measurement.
{"formula": "Dy3NiGaS7", "space_group": "P6_3", "property": "piezoelectric response", "method": {"name": "r²SCAN, from the Berry phases and stresses of strained cells, the Born charges and the vibrations at Γ, at 0 K, with those charges from Berry phases, and with the electronic permittivity in HSE06, in its magnetic order", "program": "our DFT code", "known_error": "In our tests of r²SCAN on three crystals like wurtzite, d₃₃ was 2 to 20% from the measured one, and a soft crystal's coefficients, or those whose electrons' and atoms' parts largely cancel, can be much further off; none of those tests used our PAW files with 4f in the core or was on a magnet."}, "notes": ["The coefficients are the independent ones of one domain, in Voigt's notation, with x along a and y in the plane of a and b. e is for a held strain, and d for a free crystal. Both change sign in the inverted crystal.", "The remaining notes are on the crystal's structure and ground state.", "Dy is calculated as trivalent, with its 4f electrons held in the core, so their moment and levels are left out. Its PAW file is pslibrary's, regenerated with an added f projector that was set by agreement with VASP.", "r²SCAN can choose the wrong magnetic order, or give one to a crystal that really has none."], "caution": "Some of these results are doubtful; see the notes after them.", "structure": {"cell": {"a": 9.555, "c": 6.143}, "sites": [["Dy", "6c", 0.1564, 0.3763, 0], ["Ni", "2a", 0, 0, 0.3331], ["Ga", "2b", "1/3", "2/3", 0.4264], ["S", "2b", "1/3", "2/3", 0.7913], ["S", "6c", 0.0875, 0.5666, 0.2691], ["S", "6c", 0.1014, 0.2322, 0.5937]], "relaxed_in": "r²SCAN", "starting_structure": "a calculated one from the Materials Project"}, "values": {"largest_longitudinal_e_C_per_m2": 0.9, "largest_longitudinal_d_pC_per_N": 10.6, "largest_shear_d_pC_per_N": 11.5, "size_of_hydrostatic_d_pC_per_N": 3.8, "largest_longitudinal_g_mV_m_per_N": 74.4, "largest_thickness_coupling_k2_percent": 5.0, "largest_shear_thickness_coupling_k2_percent": 3.2, "largest_clamped_film_e31f_C_per_m2": 0.47, "largest_harvesting_figure_GPa": 1.7, "e_C_per_m2": {"e14": 0.01, "e15": 0.15, "e31": 0.01, "e33": -0.9}, "d_pC_per_N": {"d14": 0.3, "d15": 3.6, "d31": 3.4, "d33": -10.6}, "elastic_constants_GPa": {"C11": 118, "C12": 37.3, "C13": 48.8, "C33": 116, "C44": 41.2}}, "ground_state": {"method": "r²SCAN", "program": "our DFT code", "energy_above_hull_meV_per_atom": 1, "magnetic_order_without_4f_moments": "antiferromagnetic"}, "notes_on_the_results": {"notes": ["Perturbation theory here doesn't take r²SCAN with spin, so the electronic permittivity, on which k² and g rest in part, is HSE06's. The field's k-mesh was a little too coarse. So HSE06's response is corrected by half of the change that PBEsol+U shows from that mesh to a converged one, since HSE06's electronic permittivity changed by about that share in our tests. Uncorrected, the mean electronic permittivity is 6.47. In our tests HSE06's electronic permittivity was 5% below the measured one in MnO, and 7 to 25% below PBEsol+U's in four oxides.", "The longitudinal e is largest in size along c, at −0.90 C/m². Of that, −0.07 comes from the electrons with the atoms held, and −0.83 from the atoms' shifts, to which the vibration at 202 cm⁻¹ (69% S, 17% Ni and 11% Dy, by kinetic energy) gives −0.63.", "A plate's most nearly longitudinal thickness vibration has a coupling k² of up to 5.0%, with the plate's normal along c. Along it, the static permittivity with the cell held is 14.9, and the stiffness against stretching is 116 GPa. A shear thickness vibration's k² is up to 3.2%, with the normal along any direction 33° from c. Its motion is along (x, y, z) = (0.83, 0.00, −0.56) if the normal lies between x and z, with an e of 0.39 C/m² in size and a stiffness at zero field of 35.3 GPa. The static permittivity along that normal is 14.9.", "In a film that its substrate holds in the plane, the transverse coefficient e₃₁,f, which is the charge on its faces for a stretch in the plane, is up to 0.47 C/m² in size, with the film's normal along any direction 58° from c. With that normal, e₃₁,f is −0.47 C/m² for a stretch along (x, y, z) = (−0.53, −0.01, 0.85) if the normal lies between x and z, against +0.03 for one across that. Of the −0.47, −0.09 comes from the electrons with the atoms held, and −0.38 from the atoms' shifts, to which the vibration at 202 cm⁻¹ (69% S, 17% Ni and 11% Dy, by kinetic energy) gives −0.22. The harvesting figure e₃₁,f²/ε is up to 1.7 GPa, with the normal along any direction 58° from c, where the film's relative permittivity is 14.9.", "In size, the largest longitudinal d is 10.6 pC/N, along c. The largest voltage coefficient g of a plate with electrodes on its faces, which is d over the free crystal's permittivity, both along its normal, is 74.4 mV m/N, along c. The largest shear coefficient of any cut is 11.5 pC/N in size, with the field along any direction 33° from c, and the shear in a plane that contains the field. The hydrostatic coefficient, which is the polarisation that an equal pressure on all sides gives, is 3.8 pC/N in size. For a field along the polar axis, in whichever sense gives the larger result, the least of the three principal strain coefficients is −3.4 pC/N.", "For comparison, the crystal was relaxed again and calculated wholly in PBEsol, with a U of 6.2 eV on Ni. Its volume there is 3.3% smaller. Its gap on the k-mesh is then 1.64 eV. That gives a largest longitudinal e of 1.00 C/m² and d of 15.2 pC/N. That relaxation, and any run in PBEsol with phonons or Berry phases, count in this record's times, but not in its values.", "The remaining notes are on the crystal's structure and ground state.", "Without a U, the gap in r²SCAN of a compound with moments on an open d shell can be several times too narrow."]}, "run_times": {"this_property": ["Our DFT code, r²SCAN finite-difference Γ-point phonons with their ground state (24 atoms, 45 k-points, spin-polarised): 23 min on 16 vCPUs (AMD EPYC).", "Our DFT code, r²SCAN single point with Berry-phase polarisation, 30 runs (24 atoms, spin-polarised): from 27 s (45 k-points) to 2.8 min (96 k-points) on 16 vCPUs, summing to 28 min.", "Our DFT code, HSE06 single point (24 atoms, 12 k-points, spin-polarised): 4.1 min on 16 vCPUs (Intel Xeon).", "Our DFT code, HSE06 DFPT permittivity and Born charges with their ground state (24 atoms, 12 k-points, spin-polarised): 25 min on 32 vCPUs (Intel Xeon).", "Our DFT code, PBEsol+U single point (24 atoms, 36 k-points, spin-polarised): 98 s on 4 vCPUs (AMD EPYC).", "Our DFT code, PBEsol+U single point, 2 runs (24 atoms, 96 k-points, spin-polarised): 28 to 47 s each on 16 vCPUs.", "Our DFT code, PBEsol+U single point with band energies, 6 runs (24 atoms, 96 k-points, spin-polarised): from 55 s (bands at 9 k-points) to 2.0 min (bands at 59 k-points) on 16 vCPUs, summing to 8.6 min.", "Our DFT code, PBEsol+U DFPT permittivity and Born charges with their ground state (24 atoms, 12 k-points, spin-polarised): 3.1 min on 16 vCPUs (Intel Xeon).", "Our DFT code, PBEsol+U DFPT permittivity and Born charges with their ground state (24 atoms, 45 k-points, 288-point k-mesh for the field's response in a reduced basis, spin-polarised): 4.0 min on 32 vCPUs (AMD EPYC).", "Our DFT code, PBEsol+U relaxation (24 atoms, 36 k-points, spin-polarised, 7 steps): 2.6 min on 16 vCPUs (AMD EPYC).", "Our DFT code, PBEsol+U DFPT Γ-point phonons, permittivity and Born charges with their ground state (24 atoms, 45 k-points, 288-point k-mesh for the field's response in a reduced basis, spin-polarised): 45 min on 32 vCPUs (Intel Xeon).", "Our DFT code, PBEsol+U single point with Berry-phase polarisation, 5 runs (24 atoms, 96 k-points, spin-polarised): 2.7 to 12 min each on 16 vCPUs (Intel Xeon), summing to 29 min.", "Together these used 66 vCPU-hours."]}}